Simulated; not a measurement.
{"formula": "HfPdAg", "space_group": "Cmcm", "property": "orbital make-up of the electronic states", "method": {"name": "r²SCAN, with Löwdin's projections of the states", "program": "our DFT code", "known_error": "In our tests on 61 crystals, our DFT code and VASP agreed within 0.05 eV on a centre and 1 point on a share nine times in ten, but another choice of orbitals often changes a share by 10 to 60% of itself, and typically moves a centre by 0.1 eV, or by 0.3 for an early metal's d and 0.7 for a metal's p."}, "notes": ["Our DFT code projects the states on free atoms' orbitals, made orthogonal by Löwdin's method, and our own script averages over energy, so counts and shares are approximate.", "A shell's centre is the mean energy of the middle 80% of its filled states, over all its element's atoms, and its marks are the means around their 10% and 90% points. Its count includes its share of the bonds, so a formally empty shell has one too.", "Energies are from the Fermi level, and states are counted down to −12 eV, or −17 for Hf 5d. A shell may have gaps between its marks, so its centre is a mean and needn't be a level. Weight in a distant band can pull a mark far out, and the centre too.", "Densities of states are of both spins, and are converged to about 5%, except beside narrow peaks and in dips. Those at the Fermi level are averaged over about 0.1 eV, so beside a steep edge they take in its tail.", "The rest of the states lies in shells that aren't named, such as most elements' outer s, or in no orbital, as between the atoms. Most metals' empty p shells aren't projected on, so their neighbours' counts and shares take in part of that weight.", "These states are calculated without spin–orbit coupling, which would split Hf 5d."], "structure": {"cell": {"a": 4.907, "b": 8.745, "c": 4.907}, "sites": [["Hf", "4c", 0, 0.24, 0.25], ["Pd", "4c", 0, 0.9028, 0.25], ["Ag", "4c", 0, 0.5737, 0.25]], "relaxed_in": "r²SCAN", "starting_structure": "a calculated one from the Alexandria database"}, "values": {"filled_shells": {"Hf 5d": {"electrons_per_atom": 3.0, "centre_eV": -2.71, "lower_mark_eV": -5.9, "upper_mark_eV": -0.5}, "Pd 4d": {"electrons_per_atom": 9.2, "centre_eV": -3.61, "lower_mark_eV": -5.2, "upper_mark_eV": -2.6}, "Ag 4d": {"electrons_per_atom": 9.7, "centre_eV": -5.58, "lower_mark_eV": -6.4, "upper_mark_eV": -3.8}}, "states_at_the_fermi_level_per_eV_per_atom": 0.31, "mean_states_per_eV_per_atom_in_ranges_from_the_fermi_level": {"−1.5 to 0 eV": 0.43, "−0.3 to 0 eV": 0.31, "0 to 0.3 eV": 0.33, "0 to 1.5 eV": 0.43}, "shares_at_the_fermi_level_percent": {"Hf 5d": 55, "Pd 4d": 9, "Ag 4d": 3, "the rest": 33}, "states_at_the_fermi_level_per_eV_per_atom_of_its_element": {"Hf 5d": 0.51, "Pd 4d": 0.085, "Ag 4d": 0.027}}, "ground_state": {"method": "r²SCAN", "program": "our DFT code", "energy_above_hull_meV_per_atom": 0, "magnetic_order": "none"}, "notes_on_the_results": {"notes": ["Within 1.5 eV of the Fermi level the density of states, per eV and atom and averaged over about 0.1 eV, is highest (0.75) at the upper end of that range. Within 1.5 eV of the Fermi level it is lowest (0.24) at +0.55 eV."]}, "run_times": {"this_property": ["Our DFT code, r²SCAN single point with density of states (6 atoms, 448 k-points, 3,150-point k-mesh for the density of states): 16 s on 16 vCPUs (AMD EPYC)."]}}